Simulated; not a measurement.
{"formula": "HfZrFeNi", "space_group": "F-43m", "property": "orbital make-up of the electronic states", "method": {"name": "r²SCAN, with Löwdin's projections of the states", "program": "our DFT code", "known_error": "In our tests on 61 crystals, our DFT code and VASP agreed within 0.05 eV on a centre and 1 point on a share nine times in ten, but another choice of orbitals often changes a share by 10 to 60% of itself, and typically moves a centre by 0.1 eV, or by 0.3 for an early metal's d and 0.7 for a metal's p."}, "notes": ["Our DFT code projects the states on free atoms' orbitals, made orthogonal by Löwdin's method, and our own script averages over energy, so counts and shares are approximate.", "A shell's centre is the mean energy of the middle 80% of its filled states, over all its element's atoms, and its marks are the means around their 10% and 90% points. Its count includes its share of the bonds, so a formally empty shell has one too.", "Energies are from the Fermi level, and states are counted down to −12 eV, or −17 for Hf 5d and Zr 4d. A shell may have gaps between its marks, so its centre is a mean and needn't be a level. Weight in a distant band can pull a mark far out, and the centre too.", "Densities of states are of both spins, and are converged to about 5%, except beside narrow peaks and in dips. Those at the Fermi level are averaged over about 0.1 eV, so beside a steep edge they take in its tail.", "The rest of the states lies in shells that aren't named, such as most elements' outer s, or in no orbital, as between the atoms. Most metals' empty p shells aren't projected on, so their neighbours' counts and shares take in part of that weight.", "These states are calculated without spin–orbit coupling, which would split Hf 5d.", "The remaining notes are on the crystal's structure and ground state.", "r²SCAN puts the magnetic metals Cr, Fe and Co too low in energy beside many of their compounds, so one that has been made can seem unstable, most of all where that element is among its competing phases.", "r²SCAN can give a metal moments that are too large, or that the real one lacks, and can choose the wrong order."], "values": {"filled_shells": {"Hf 5d": {"electrons_per_atom": 3.1, "centre_eV": -2.48, "lower_mark_eV": -4.3, "upper_mark_eV": -0.6}, "Zr 4d": {"electrons_per_atom": 3.2, "centre_eV": -2.49, "lower_mark_eV": -4.3, "upper_mark_eV": -0.6}, "Fe 3d": {"electrons_per_atom": 6.9, "centre_eV": -1.82, "lower_mark_eV": -3.3, "upper_mark_eV": -0.8}, "Ni 3d": {"electrons_per_atom": 8.7, "centre_eV": -2.68, "lower_mark_eV": -3.6, "upper_mark_eV": -1.4}}, "states_at_the_fermi_level_per_eV_per_atom": 0.95, "mean_states_per_eV_per_atom_in_ranges_from_the_fermi_level": {"−1.5 to 0 eV": 0.98, "−0.3 to 0 eV": 0.64, "0 to 0.3 eV": 1.07, "0 to 1.5 eV": 0.84}, "shares_at_the_fermi_level_percent": {"Ni 3d": 29, "Zr 4d": 22, "Hf 5d": 20, "Fe 3d": 15, "the rest": 14}, "states_at_the_fermi_level_per_eV_per_atom_of_its_element": {"Hf 5d": 0.78, "Zr 4d": 0.82, "Fe 3d": 0.59, "Ni 3d": 1.09}}, "structure": {"cell": {"a": 6.369}, "sites": [["Hf", "4a", 0, 0, 0], ["Zr", "4b", 0.5, 0.5, 0.5], ["Fe", "4c", 0.25, 0.25, 0.25], ["Ni", "4d", 0.75, 0.75, 0.75]], "relaxed_in": "r²SCAN", "starting_structure": "a calculated one from the Alexandria database"}, "ground_state": {"method": "r²SCAN", "program": "our DFT code", "energy_above_hull_meV_per_atom": 129, "magnetic_order": "ferromagnetic"}, "notes_on_the_results": {"notes": ["Within 1.5 eV of the Fermi level the density of states, per eV and atom and averaged over about 0.1 eV, is highest (1.79) at −1.00 eV. It stays above half of that from −1.38 to −0.68 eV. Within 1.5 eV of the Fermi level it is lowest (0.38) at +1.10 eV."]}, "run_times": {"this_property": ["Our DFT code, r²SCAN single point with density of states (4 atoms, 10×10×10 k-mesh, 18×18×18 k-mesh for the density of states, spin-polarised): 1.9 min on 4 vCPUs (Intel Xeon)."]}}